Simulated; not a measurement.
{"formula": "AgBiSCl2", "space_group": "Cmcm", "property": "shifts of the vibrations at Γ with pressure", "method": {"name": "harmonic modes at Γ, from force constants by perturbation theory in r²SCAN, in cells with 2% less and more volume, with the shape and atoms relaxed", "program": "The DFT code, with our own scripts for the modes and their slopes", "known_error": "In our tests on 14 insulators without moments, half of 62 measured slopes, all under 10 cm⁻¹ per GPa, were met within 0.4, and nine in ten within 1.1."}, "notes": ["A Grüneisen parameter is −d ln ν/d ln V, and a slope is that times the frequency over the bulk modulus, both at zero pressure and 0 K.", "Under 50 cm⁻¹ neither a Grüneisen parameter nor a slope counts as a value, since a small error in the forces can change them much.", "In our tests, two codes' Grüneisen parameters differed by up to 0.15 for lines above 170 cm⁻¹, and mostly by up to 0.4 for those from 90 to 150, and none under 90 was compared. For a line near 90 cm⁻¹ that pressure softens fast, they were −5.9 and −4.4.", "Polar modes are taken at their transverse frequencies.", "The vibrations are calculated without spin–orbit coupling, which can shift them with such heavy atoms.", "The remaining notes are on the crystal's structure and ground state.", "r²SCAN puts Cu's and Ag's filled d levels too high, so such a compound's gap is typically 1 to 2 eV too narrow, and can close.", "With spin–orbit coupling a gap in r²SCAN is usually too narrow, so it needn't be nearer the real one than the gap without."], "caution": "Some of these results are doubtful; see the notes after them.", "values": {"highest_mode_slope_cm-1_per_GPa": 8.6, "highest_mode_gruneisen_parameter": 1.08, "least_gruneisen_parameter_of_modes_from_50_cm-1": -1.6, "modes": [{"frequency_cm-1": 7, "symmetry": "B1u", "allowed_in": "infrared", "gruneisen_parameter": null, "slope_cm-1_per_GPa": null, "kinetic_energy_and_motion": "Ag 58%, Bi 32%"}, {"frequency_cm-1": 32, "symmetry": "B1g", "allowed_in": "Raman", "gruneisen_parameter": null, "slope_cm-1_per_GPa": null, "kinetic_energy_and_motion": "Bi 94%"}, {"frequency_cm-1": 34, "symmetry": "Au", "allowed_in": "neither Raman nor infrared", "gruneisen_parameter": null, "slope_cm-1_per_GPa": null, "kinetic_energy_and_motion": "Ag 100%"}, {"frequency_cm-1": 36, "symmetry": "B3u", "allowed_in": "infrared", "gruneisen_parameter": null, "slope_cm-1_per_GPa": null, "kinetic_energy_and_motion": "Ag 72%, Bi 25%"}, {"frequency_cm-1": 50, "symmetry": "B2u", "allowed_in": "infrared", "gruneisen_parameter": null, "slope_cm-1_per_GPa": null, "kinetic_energy_and_motion": "Ag 82%"}, {"frequency_cm-1": 66, "symmetry": "B1u", "allowed_in": "infrared", "gruneisen_parameter": 4.8, "slope_cm-1_per_GPa": 8.0, "kinetic_energy_and_motion": "Ag 55%, Cl 25%"}, {"frequency_cm-1": 67, "symmetry": "Ag", "allowed_in": "Raman", "gruneisen_parameter": 0.7, "slope_cm-1_per_GPa": 1.2, "kinetic_energy_and_motion": "Bi 93%"}, {"frequency_cm-1": 81, "symmetry": "B3g", "allowed_in": "Raman", "gruneisen_parameter": 3.9, "slope_cm-1_per_GPa": 8.0, "kinetic_energy_and_motion": "Bi 73%, Cl 24%"}, {"frequency_cm-1": 82, "symmetry": "B3u", "allowed_in": "infrared", "gruneisen_parameter": 2.5, "slope_cm-1_per_GPa": 5.2, "kinetic_energy_and_motion": "Cl 73%, Bi 22%"}, {"frequency_cm-1": 83, "symmetry": "B1u", "allowed_in": "infrared", "gruneisen_parameter": -1.6, "slope_cm-1_per_GPa": -3.3, "kinetic_energy_and_motion": "Cl 78%, Ag 19%"}, {"frequency_cm-1": 104, "symmetry": "Au", "allowed_in": "neither Raman nor infrared", "gruneisen_parameter": 3.0, "slope_cm-1_per_GPa": 8.0, "kinetic_energy_and_motion": "Cl 100%"}, {"frequency_cm-1": 110, "symmetry": "B1u", "allowed_in": "infrared", "gruneisen_parameter": 1.9, "slope_cm-1_per_GPa": 5.5, "kinetic_energy_and_motion": "Cl 69%, Ag 25%"}, {"frequency_cm-1": 123, "symmetry": "B3g", "allowed_in": "Raman", "gruneisen_parameter": 0.8, "slope_cm-1_per_GPa": 2.4, "kinetic_energy_and_motion": "Cl 73%, Bi 24%"}, {"frequency_cm-1": 125, "symmetry": "B2u", "allowed_in": "infrared", "gruneisen_parameter": 1.9, "slope_cm-1_per_GPa": 6.0, "kinetic_energy_and_motion": "Cl 69%, Ag 17%"}, {"frequency_cm-1": 141, "symmetry": "B1g", "allowed_in": "Raman", "gruneisen_parameter": 1.8, "slope_cm-1_per_GPa": 6.5, "kinetic_energy_and_motion": "Cl 99%"}, {"frequency_cm-1": 142, "symmetry": "B2g", "allowed_in": "Raman", "gruneisen_parameter": 2.1, "slope_cm-1_per_GPa": 7.6, "kinetic_energy_and_motion": "Cl 100%"}, {"frequency_cm-1": 147, "symmetry": "Ag", "allowed_in": "Raman", "gruneisen_parameter": 2.0, "slope_cm-1_per_GPa": 7.4, "kinetic_energy_and_motion": "Cl 96%"}, {"frequency_cm-1": 148, "symmetry": "B2u", "allowed_in": "infrared", "gruneisen_parameter": 0.9, "slope_cm-1_per_GPa": 3.3, "kinetic_energy_and_motion": "Ag 69%, Bi 26%"}, {"frequency_cm-1": 159, "symmetry": "B3g", "allowed_in": "Raman", "gruneisen_parameter": 0.8, "slope_cm-1_per_GPa": 3.2, "kinetic_energy_and_motion": "Cl 96%"}, {"frequency_cm-1": 209, "symmetry": "Ag", "allowed_in": "Raman", "gruneisen_parameter": 0.04, "slope_cm-1_per_GPa": 0.2, "kinetic_energy_and_motion": "Cl 99%"}, {"frequency_cm-1": 221, "symmetry": "B1g", "allowed_in": "Raman", "gruneisen_parameter": 0.61, "slope_cm-1_per_GPa": 3.5, "kinetic_energy_and_motion": "S 95%"}, {"frequency_cm-1": 227, "symmetry": "B2u", "allowed_in": "infrared", "gruneisen_parameter": 0.21, "slope_cm-1_per_GPa": 1.2, "kinetic_energy_and_motion": "Cl 96%"}, {"frequency_cm-1": 230, "symmetry": "B3u", "allowed_in": "infrared", "gruneisen_parameter": 0.64, "slope_cm-1_per_GPa": 3.8, "kinetic_energy_and_motion": "S 88%"}, {"frequency_cm-1": 283, "symmetry": "Ag", "allowed_in": "Raman", "gruneisen_parameter": 0.65, "slope_cm-1_per_GPa": 4.7, "kinetic_energy_and_motion": "S 89%"}, {"frequency_cm-1": 286, "symmetry": "B3g", "allowed_in": "Raman", "gruneisen_parameter": 1.0, "slope_cm-1_per_GPa": 7.3, "kinetic_energy_and_motion": "S 93%; stretches Ag–S"}, {"frequency_cm-1": 294, "symmetry": "B2u", "allowed_in": "infrared", "gruneisen_parameter": 0.69, "slope_cm-1_per_GPa": 5.2, "kinetic_energy_and_motion": "S 86%"}, {"frequency_cm-1": 310, "symmetry": "B1u", "allowed_in": "infrared", "gruneisen_parameter": 1.08, "slope_cm-1_per_GPa": 8.6, "kinetic_energy_and_motion": "S 81%, Ag 17%; stretches Ag–S"}], "bulk_modulus_GPa": 39, "percent_change_of_axes_for_1_percent_of_volume": {"a": 0.34, "b": 0.62, "c": 0.04}}, "structure": {"cell": {"a": 4.022, "b": 13.846, "c": 8.741}, "sites": [["Ag", "4a", 0, 0, 0], ["Bi", "4c", 0, 0.2911, 0.25], ["S", "4c", 0, 0.9186, 0.25], ["Cl", "8f", 0, 0.3427, 0.5614]], "relaxed_in": "r²SCAN", "starting_structure": "a measured one from the Crystallography Open Database"}, "ground_state": {"method": "r²SCAN", "program": "dft", "energy_above_hull_meV_per_atom": 0, "magnetic_order": "none"}, "notes_on_the_results": {"notes": ["The line at 7 cm⁻¹ would turn imaginary within the range of volume, so its slope holds only close to the relaxed crystal.", "The lowest frequency is too near zero to tell whether the crystal would distort, since for such a vibration a real one under 20 cm⁻¹ can't be told from an imaginary one.", "In its harmonic spectrum, by frozen waves, a mode at Γ or on the zone's boundary is too soft, beside the calculation's noise, to be sure of its frequency or that it's real."]}, "run_times": {"this_property": ["r²SCAN relaxation in a fixed cell, 6 runs (10 atoms, 162 k-points): from 9 s (1 step) to 18 s (4 steps) on 16 vCPUs (AMD EPYC), summing to 74 s.", "r²SCAN DFPT Γ-point phonons with their ground state, 4 runs (10 atoms): from 37 s (120 k-points) to 2.7 min (400 k-points) on 16 vCPUs (Intel Xeon), summing to 8.4 min.", "Together these used 2.6 vCPU-hours."]}}